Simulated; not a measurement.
{"material": "Pm-3m Ti₃InN(100) on P4₁2₁2 Ti₅Si₄(001)", "family": "joints between two conductors", "design": {"substrate": "Ti5Si4", "film": "Ti3InN", "fit": 1}, "method": "One abrupt interface between two stoichiometric slabs in vacuum, at 0 K, with the film strained to the substrate. Indices are on the axes of each space group's standard setting. Each crystal was relaxed beforehand in r²SCAN+rVV10 in VASP. The learned potential PET-MAD ranked its faces and endings, and with D3 chose the arrangement, and but for magnetic metals and some other magnets set the film's thinning and inner displacements and each slab's far face, which DFT holds as they are. r²SCAN+rVV10 in our DFT code (PAW, 480 eV, dipole correction) relaxed up to 6 Å on each side of the interface, and the same atoms of each slab alone, for up to three pairs of endings. The values are those of the pair with the highest work of separation less the cost of its two cuts, which is the potential's less what the bare slabs gain in DFT.", "check_against_measurements": {"summary": "The works were compared with published values for 30 pairs. The 6 pairs of solid elements, whose values rest on estimated surface energies, were 0.27 J/m² off (root mean square), but the 24 of a metal on a carbide, nitride or boride, mostly measured as liquid drops and then raised by 28% (the median by which the solid metals' calculated surface energies exceed their liquids' measured surface tensions), were 1.3 J/m² too high on average, and their differences hardly beat predicting none (1.15 against 1.26 J/m²). The work functions of 41 faces, nearly all of elements, were 0.31 eV off, and 0.11 eV too low on average. Works between other compounds, and the distance, are unchecked. About a fifth of the library was added after this comparison: most of its magnets, ordered alloys and semimetals, every crystal of over 24 atoms, and those with Pr, Nd or a noble gas.", "properties": {"work of separation": {"bar": "missed, with an error in a change of 1.18 J/m², against a bar of 0.45 and 1.44 for predicting no change", "least_change_taken_as_resolved": "1.45 J/m²"}, "contact potential": {"bar": "missed, with an error in a change of 0.41 eV, against a bar of 0.30 and 0.82 for predicting no change", "least_change_taken_as_resolved": "0.45 eV"}}}, "warnings": ["Only those faces of Ti₅Si₄ that have small cells were tried, so it may have one of lower energy.", "Nothing tests how far the two crystals would react in time, or whether this interface could be grown. Other faces, endings or oxygen contents can give very different values."], "substrate": {"formula": "Ti5Si4", "space_group": "P4_12_12", "lattice_lengths_A": [6.679, 6.679, 12.144], "face": "(001)", "cells_in_the_ending": 1, "outer_planes_before_relaxing": "Ti, Si₂ at 0.5 Å, Ti₂ at 1.1 Å, Si₂ at 1.8 Å", "on_the_relaxed_bare_face": "each element's outermost atom lies at a depth of 0.0 Å for Si and 0.2 Å for Ti", "bare_work_function_eV": 4.42}, "film": {"formula": "Ti3InN", "space_group": "Pm-3m", "lattice_lengths_A": [4.179, 4.179, 4.179], "face": "(100)", "cells_in_the_ending": 1, "outer_planes_before_relaxing": "Ti₂N, TiIn at 2.1 Å", "on_the_relaxed_bare_face": "each element's outermost atom lies at a depth of 0.0 Å for N, 0.3 Å for Ti and 2.2 Å for In", "note": "The lattice lengths are the unstrained crystal's, and the bare levels the strained film's.", "bare_work_function_eV": 3.7}, "fit": "5 cells of Ti₃InN(100) on 2 of Ti₅Si₄(001), with [02-1] along [110], in 89.2 Å² and 147 atoms; the film is strained by +1.1% and +1.1% in the plane and −1.1% along its normal", "values": {"work_of_separation_J_per_m2": 3.46, "shortest_distance_across_A": 1.88, "contact_potential_eV": -0.72}, "standard_errors": {"work_of_separation_J_per_m2": 0.07, "contact_potential_eV": 0.41, "shortest_distance_across_A": 0.04}, "definitions": {"work_of_separation_J_per_m2": "The energy to part the interface into two relaxed slabs, with the film still strained.", "shortest_distance_across_A": "The shortest distance between an atom of the substrate and one of the film.", "contact_potential_eV": "The film's work function less the substrate's, on the bare faces that join.", "standard_errors": "Rough allowances for tied endings, a field in a slab, charge in r²SCAN's bands or a semimetal's gap on the k-mesh. They aren't statistical, and leave out the method's own error."}, "search": ["the learned potential PET-MAD, with D3's dispersion, relaxed 96 placings of 6 pairs of endings, and has a work of separation of 3.99 J/m² for this one", "Ti₅Si₄ ends, before relaxing and in one cell of its face, in Ti, Si₂ at 0.5 Å, Ti₂ at 1.1 Å, Si₂ at 1.8 Å", "Ti₃InN ends, before relaxing and in one cell of its face, in Ti₂N, TiIn at 2.1 Å"], "other_endings": ["in the same DFT with Ti₅Si₄ ending in Si, Ti at 0.4 Å, Ti at 0.8 Å, Ti at 1.2 Å (the cut goes through a plane of Si₂, and leaves it partly filled, with Si), which ranks 0.00 J/m² behind: contact potential −0.33 eV and work of separation 3.61 J/m², with a bare work function of 4.03 eV for Ti₅Si₄ and N–Si nearest across (its joined cell's furthest atom, of Ti, moved 0.48 Å)", "in the same DFT with Ti₅Si₄ ending in Ti, Ti at 0.4 Å, Si₂ at 0.9 Å, Ti₂ at 1.5 Å, which ranks 0.08 J/m² behind: contact potential +0.10 eV and work of separation 3.39 J/m², with a bare work function of 3.60 eV for Ti₅Si₄ and N–Si nearest across (its joined cell's furthest atom, of Si, moved 1.14 Å)", "another pair of endings ties with the first, in this ranking or in the potential's alone, so its values could have come first"], "bonding": "shortest distance across 1.88 Å (N–Si, the film's atom first); contacts within 1.17 times their covalent radii and 0.7 Å of both atoms' shortest: N–Si 2.2 per nm² at 1.88–1.97 Å, N–Ti 3.4 per nm² at 2.15–2.21 Å, Ti–Si 15.7 per nm² at 2.55–2.92 Å, Ti–Ti 17.9 per nm² at 2.56–3.35 Å", "structure": {"cell_A": [[6.679, 6.679, 0.0], [-6.679, 6.679, 0.0], [0.0, 0.0, 38.4]], "symbols": "Ti Ti Si Si Ti Ti Si Si Ti Ti Ti Si Si Ti Ti Si Si Ti Ti Ti Si Si Ti Ti Si Si Ti Ti Ti Si Si Ti Ti Si Si Ti Ti Ti Si Si Ti Ti Si Si Ti Ti Ti Si Si Ti Ti Si Si Ti Ti Ti Si Si Ti Ti Si Si Ti Ti Ti Si Si Ti Ti Si Si Ti Ti In Ti Ti N Ti In Ti Ti N Ti In Ti Ti N Ti In Ti Ti N Ti In Ti Ti N Ti In Ti Ti N Ti In Ti Ti N Ti In Ti Ti N Ti In Ti Ti N Ti In Ti Ti N Ti In Ti Ti N Ti In Ti Ti N Ti In Ti Ti N Ti In Ti Ti N Ti In Ti Ti N", "substrate_atoms": 72, "positions_from_the_learned_potential_A": [[2.13, 4.4, 7.49], [4.28, 6.63, 8.06], [-0.35, 11.53, 7.95], [-4.14, 8.61, 8.26], [-2.26, 10.11, 8.82], [1.06, 6.71, 8.92], [-0.94, 8.05, 9.54], [3.0, 5.27, 9.67], [1.04, 3.38, 9.93], [-1.14, 12.22, 10.39], [-3.3, 7.7, 10.82], [-1.33, 9.74, 11.17], [1.37, 5.73, 11.34], [-0.02, 7.67, 11.89], [3.37, 4.32, 11.99], [1.96, 2.39, 12.49], [4.68, 6.37, 12.67], [-0.02, 11.05, 13.05], [-2.2, 8.87, 13.44], [-4.38, 6.71, 13.82], [0.3, 2.01, 14.2], [4.3, 4.72, 14.38], [2.37, 3.31, 14.88], [-0.99, 6.7, 14.95], [0.98, 5.3, 15.44], [-3.09, 8.01, 15.69], [-1.01, 9.96, 16.04], [1.12, 1.14, 16.46], [3.36, 5.64, 16.91], [1.49, 3.72, 17.2], [-1.48, 7.55, 17.28], [-0.06, 5.62, 17.7], [-3.4, 8.95, 18.19], [-1.91, 11.0, 18.75], [-4.87, 6.86, 18.8], [0.08, 2.5, 18.78], [2.13, 11.08, 7.49], [-2.4, 6.63, 8.06], [-0.35, 4.86, 7.95], [2.54, 8.61, 8.26], [-2.26, 3.43, 8.82], [-5.62, 6.71, 8.92], [-0.94, 1.37, 9.54], [-3.68, 5.27, 9.67], [1.04, 10.06, 9.93], [-1.14, 5.54, 10.39], [3.38, 7.7, 10.82], [-1.33, 3.06, 11.17], [-5.31, 5.73, 11.34], [-0.02, 0.99, 11.89], [-3.31, 4.32, 11.99], [1.96, 9.07, 12.49], [-2.0, 6.37, 12.67], [-0.02, 4.37, 13.05], [-2.2, 2.2, 13.44], [2.33, 6.73, 13.83], [0.31, 8.68, 14.2], [-2.4, 4.71, 14.38], [2.35, 9.98, 14.93], [5.68, 6.71, 15.0], [0.95, 11.96, 15.48], [3.62, 8.03, 15.75], [-1.01, 3.31, 16.07], [1.13, 7.81, 16.48], [-3.42, 5.64, 16.9], [1.41, 10.34, 17.32], [5.25, 7.64, 17.41], [-0.08, 12.3, 17.75], [3.27, 8.95, 18.28], [-1.96, 4.42, 18.66], [1.87, 6.75, 18.77], [-0.14, 8.9, 18.79], [4.62, 4.95, 30.75], [0.61, 10.29, 30.91], [-0.06, 12.3, 28.83], [-1.39, 9.62, 28.84], [4.61, 4.95, 28.73], [4.62, 4.95, 26.71], [0.61, 10.3, 26.72], [-0.06, 12.3, 24.67], [-1.37, 9.64, 24.66], [4.63, 4.95, 24.66], [4.49, 5.03, 22.62], [0.59, 10.35, 22.59], [-0.07, 12.26, 20.4], [-1.77, 9.53, 20.77], [4.46, 4.91, 20.59], [3.28, 8.96, 30.75], [-0.73, 0.94, 30.91], [-1.4, 2.95, 28.83], [3.95, 6.95, 28.84], [3.28, 8.95, 28.73], [3.28, 8.96, 26.71], [-0.72, 0.95, 26.72], [-1.41, 2.94, 24.6], [3.97, 6.97, 24.67], [3.28, 8.96, 24.64], [3.29, 8.96, 22.57], [-0.7, 0.9, 22.56], [-1.5, 2.96, 20.71], [4.22, 6.9, 19.94], [3.29, 8.97, 20.48], [0.61, 3.61, 30.75], [-3.4, 8.96, 30.91], [2.61, 4.28, 28.83], [1.28, 1.61, 28.84], [0.61, 3.61, 28.73], [0.61, 3.62, 26.71], [-3.39, 8.96, 26.72], [2.6, 4.35, 24.73], [1.26, 1.62, 24.66], [0.6, 3.61, 24.67], [0.68, 3.74, 22.64], [-3.39, 8.97, 22.87], [2.37, 4.45, 19.88], [1.66, 1.72, 20.79], [0.6, 3.5, 20.61], [-0.73, 7.62, 30.75], [1.95, 6.28, 30.91], [1.28, 8.29, 28.83], [-0.06, 5.62, 28.84], [-0.73, 7.62, 28.73], [-0.72, 7.63, 26.71], [1.95, 6.29, 26.72], [1.29, 8.3, 24.6], [-0.06, 5.62, 24.7], [-0.71, 7.64, 24.67], [-0.78, 7.5, 22.63], [1.96, 6.27, 22.6], [1.4, 8.3, 20.74], [-0.06, 5.61, 20.36], [-0.68, 7.76, 20.6], [-4.73, 6.29, 30.75], [-2.06, 4.95, 30.91], [-2.73, 6.95, 28.83], [-4.06, 4.28, 28.84], [-4.74, 6.28, 28.73], [-4.73, 6.29, 26.71], [-2.06, 4.95, 26.72], [-2.71, 6.89, 24.72], [-4.07, 4.29, 24.67], [-4.74, 6.3, 24.66], [-4.6, 6.22, 22.62], [-2.06, 4.97, 22.59], [-2.44, 6.78, 19.84], [-4.3, 4.34, 19.92], [-4.6, 6.31, 20.59]], "relaxed_positions_A": [[2.13, 4.4, 7.49], [4.28, 6.63, 8.06], [-0.35, 11.53, 7.95], [-4.14, 8.61, 8.26], [-2.26, 10.11, 8.82], [1.06, 6.71, 8.92], [-0.94, 8.05, 9.54], [3.0, 5.27, 9.67], [1.04, 3.38, 9.93], [-1.14, 12.22, 10.39], [-3.3, 7.7, 10.82], [-1.33, 9.74, 11.17], [1.37, 5.73, 11.34], [-0.02, 7.67, 11.89], [3.37, 4.32, 11.99], [1.96, 2.39, 12.49], [4.68, 6.37, 12.67], [-0.02, 11.05, 13.05], [-2.2, 8.87, 13.44], [-4.36, 6.71, 13.83], [0.32, 2.01, 14.21], [4.31, 4.73, 14.39], [2.37, 3.32, 14.88], [-1.0, 6.7, 14.98], [0.99, 5.31, 15.44], [-3.09, 8.02, 15.72], [-0.99, 9.97, 16.03], [1.13, 1.15, 16.48], [3.36, 5.65, 16.9], [1.48, 3.73, 17.22], [-1.49, 7.58, 17.33], [-0.06, 5.65, 17.69], [-3.41, 8.96, 18.21], [-1.89, 11.0, 18.76], [-4.86, 6.86, 18.84], [0.05, 2.5, 18.81], [2.13, 11.08, 7.49], [-2.4, 6.63, 8.06], [-0.35, 4.86, 7.95], [2.54, 8.61, 8.26], [-2.26, 3.43, 8.82], [-5.62, 6.71, 8.92], [-0.94, 1.37, 9.54], [-3.68, 5.27, 9.67], [1.04, 10.06, 9.93], [-1.14, 5.54, 10.39], [3.38, 7.7, 10.82], [-1.33, 3.06, 11.17], [-5.31, 5.73, 11.34], [-0.02, 0.99, 11.89], [-3.31, 4.32, 11.99], [1.96, 9.07, 12.49], [-2.0, 6.37, 12.67], [-0.02, 4.37, 13.05], [-2.2, 2.2, 13.44], [2.35, 6.73, 13.83], [0.32, 8.68, 14.2], [-2.39, 4.72, 14.39], [2.35, 9.99, 14.91], [5.68, 6.72, 15.0], [0.97, 11.98, 15.5], [3.62, 8.04, 15.75], [-1.01, 3.32, 16.07], [1.13, 7.82, 16.49], [-3.41, 5.66, 16.91], [1.41, 10.35, 17.3], [5.26, 7.64, 17.39], [-0.07, 12.32, 17.78], [3.28, 8.95, 18.31], [-1.95, 4.42, 18.66], [1.89, 6.76, 18.79], [-0.1, 8.91, 18.84], [4.61, 4.95, 30.8], [0.6, 10.29, 30.97], [-0.07, 12.3, 28.89], [-1.4, 9.62, 28.89], [4.61, 4.94, 28.78], [4.61, 4.95, 26.76], [0.6, 10.29, 26.78], [-0.06, 12.29, 24.68], [-1.38, 9.64, 24.71], [4.61, 4.96, 24.69], [4.45, 5.0, 22.65], [0.6, 10.32, 22.61], [-0.07, 12.21, 20.49], [-1.7, 9.54, 20.84], [4.43, 4.91, 20.6], [3.27, 8.95, 30.8], [-0.73, 0.94, 30.97], [-1.4, 2.94, 28.89], [3.94, 6.95, 28.89], [3.27, 8.95, 28.78], [3.28, 8.96, 26.76], [-0.73, 0.94, 26.78], [-1.39, 2.93, 24.68], [3.97, 6.97, 24.73], [3.28, 8.96, 24.69], [3.3, 8.96, 22.61], [-0.73, 0.9, 22.57], [-1.53, 3.02, 20.75], [4.33, 6.87, 19.84], [3.29, 8.98, 20.51], [0.6, 3.61, 30.8], [-3.41, 8.95, 30.97], [2.6, 4.28, 28.89], [1.27, 1.61, 28.89], [0.6, 3.61, 28.78], [0.6, 3.62, 26.76], [-3.4, 8.96, 26.78], [2.59, 4.34, 24.8], [1.25, 1.6, 24.68], [0.6, 3.61, 24.71], [0.68, 3.78, 22.68], [-3.4, 8.95, 22.87], [2.38, 4.45, 19.91], [1.55, 1.7, 20.88], [0.59, 3.53, 20.62], [-0.73, 7.62, 30.8], [1.94, 6.28, 30.97], [1.27, 8.29, 28.89], [-0.07, 5.61, 28.89], [-0.74, 7.62, 28.78], [-0.73, 7.62, 26.76], [1.94, 6.29, 26.78], [1.27, 8.31, 24.68], [-0.07, 5.62, 24.83], [-0.73, 7.63, 24.71], [-0.79, 7.47, 22.68], [1.93, 6.29, 22.68], [1.43, 8.28, 20.81], [-0.04, 5.62, 20.39], [-0.67, 7.74, 20.62], [-4.74, 6.28, 30.8], [-2.07, 4.95, 30.97], [-2.74, 6.95, 28.89], [-4.07, 4.28, 28.89], [-4.74, 6.28, 28.78], [-4.74, 6.29, 26.76], [-2.07, 4.95, 26.78], [-2.72, 6.9, 24.81], [-4.07, 4.27, 24.73], [-4.74, 6.28, 24.69], [-4.57, 6.21, 22.65], [-2.04, 4.96, 22.66], [-2.43, 6.77, 19.91], [-4.34, 4.36, 19.84], [-4.6, 6.32, 20.62]], "largest_force_eV_per_A": 0.052}, "run_times": ["structure search with the learned potential PET-MAD and D3 (147 atoms): 408 s on 16 vCPUs (Intel Xeon).", "r²SCAN+rVV10 relaxation of a slab in our DFT code, 7 runs (72 to 147 atoms): 64 to 316 s each on 16 vCPUs (AMD EPYC, Intel Xeon).", "r²SCAN+rVV10 single point of a slab in our DFT code, 7 runs (72 to 147 atoms): 47 to 393 s each on 16 vCPUs (AMD EPYC)."]}